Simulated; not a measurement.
{"formula": "HfVRhAl", "space_group": "F-43m", "property": "band gap", "method": {"name": "HSE06, without phonons or spin–orbit coupling, but for the values that name the coupling", "program": "dft", "known_error": "In our tests on 44 magnetic insulators of 3d metals, HSE06 missed the measured gap, mostly an edge of absorption, by 0.7 eV on average, and was usually too wide."}, "notes": ["The least direct gap is taken within one spin.", "HSE06 can open a false gap in a magnetic chalcogenide, pnictide or intermetallic compound of V, Cr, Fe, Co or Ni that is really a metal, or make a real gap far too wide: in one of our tests three times the measured one.", "That is with the moments along c, and is only an estimate, since a magnet's band edges may be other states in the two methods.", "The remaining notes are on the crystal's structure and ground state.", "r²SCAN can choose the wrong magnetic order, or give one to a crystal that really has none."], "structure": {"cell": {"a": 6.327}, "sites": [["Hf", "4a", 0, 0, 0], ["V", "4c", 0.25, 0.25, 0.25], ["Rh", "4d", 0.75, 0.75, 0.75], ["Al", "4b", 0.5, 0.5, 0.5]], "relaxed_in": "r²SCAN", "starting_structure": "a calculated one from the Alexandria database"}, "values": {"band_gap_eV": 1.19, "gap_type": "indirect", "valence_top_at": "Γ", "conduction_bottom_at": "X", "least_direct_gap_eV": 1.38, "least_direct_gap_at": "Γ", "band_gap_with_spin_orbit_eV": 1.19}, "ground_state": {"method": "r²SCAN", "program": "dft", "energy_above_hull_meV_per_atom": 0, "band_gap_eV": 0.54, "band_gap_with_spin_orbit_eV": 0.55, "magnetic_order": "ferromagnetic"}, "notes_on_the_results": {"notes": ["Both edges belong to the majority spin.", "Spin–orbit coupling doesn't change the gap in r²SCAN on this structure, and so is taken not to change HSE06's."]}, "run_times": {"this_property": ["HSE06 single point with band energies (4 atoms, 5×5×5 k-mesh, bands at 5 k-points, spin-polarised): 22 s on 16 vCPUs (AMD EPYC)."]}}